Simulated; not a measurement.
{"step": "SiCl2CH3* → CH3* + SiCl2*", "face": "TiSi(210)", "about": "Part of a network of reactions for the thermal atomic layer deposition of TiSi on itself. The slab was cut from the crystal at rev-vdW-DF2's lattice (a = 6.520, b = 3.632, c = 4.994 Å), and is 8.2 Å thick, with its lowest 56% of atoms held and Si outermost. In rev-vdW-DF2 it had the lowest surface energy of 38 endings of 9 low-index faces that aren't polar, each in its smallest cell, at chemical potentials midway between those of the film's equilibria with its two neighbouring solids. In rev-vdW-DF2's tests of this slab with Cl, CO and an adatom, a finer k-mesh than the energies' moved an energy of adsorption by up to 0.005 eV (0.3%), a wider cell (where the site was the same) by 0.006 eV (0.4%), and more held layers by 0.03 eV (1.6%), where the percentages are of those energies' mean size.", "method": "Plane-wave PAW DFT in our DFT code. rev-vdW-DF2 made the structures and vibrations, from starts that learned potentials proposed, and r²SCAN+rVV10, optB88-vdW and RPBE are single points on those structures. optB88-vdW is close kin to rev-vdW-DF2, so their agreement shows little, and RPBE has no dispersion, so it binds large fragments too weakly. A star marks what is adsorbed. Each fragment is alone in its cell on a clean face, where a film that grows is crowded and rough. Energies are electronic, with no zero-point energy unless they say so. The slab is Ti32Si32, with its lowest 36 atoms held, in a cell of 0.97 nm² by 25 Å, with a dipole correction. Its k-mesh is 2×2 shifted for structures and 3×3 shifted for energies, which are extrapolated from a Gaussian smearing of 0.2 eV. Each energy had a search for lower electronic states. rev-vdW-DF2's also tested for a magnet, and the other methods have spin only where it found one. Wavenumbers are with the slab held still, so by the reduced mass the stretch of a bond to one of its atoms is too low, by up to about half where that atom is much the lighter. Reactants and products are each at their lowest found, and apart, from runs that aren't among those timed here. Atoms count as bonded within 1.22 times the sum of their covalent radii plus 0.1 Å, and hollows of different stacking aren't told apart.", "search": "The learned potential PET-MAD began 18 scans and 40 guesses with the bonds half made, and refined the lowest, which it also tried at 24 other places. Another learned potential climbed from 32 copies of the lowest tops. DFT tried 3 of the lowest paths, and a lower one may exist. Moves between sites and conformers are taken to be faster than the step. One calculator jumped between all these structures, which is the likely cause of any warning on its trajectory's energy.", "known_errors": ["Against 15 barriers of small molecules on Ru, Rh, Ir and NiAl, derived from measurements (three are those of functionals that match molecular beams, one of them RPBE), the mean absolute error was 0.41 eV (46% of the mean size) in rev-vdW-DF2, 0.50 (55%) in r²SCAN+rVV10, 0.35 (39%) in optB88-vdW and 0.16 (18%) in RPBE. On average rev-vdW-DF2 put the 7 from the gas 0.56 eV (77%) too low, the 5 splittings on the surface 0.29 eV (31%) too low and the 3 recombinations 0.28 eV (22%) too high. In rev-vdW-DF2, 29 differences between them of over 0.2 eV (0.87 on average) were 58% off, and 86% had the right sign. So rev-vdW-DF2 missed our pass mark (0.2 eV and 25%, with differences under 50% off and 85% right in sign). RPBE met it. Trends between faces are barely tested. No measured case had a halogen, a precursor or a large ligand, or was on Mo or a silicide.", "A random 162 steps were searched again on PET-MAD alone, about three times as hard and from another seed. In rev-vdW-DF2 its top was over 0.1 eV lower (about 14% of a typical barrier) in 24, and that much higher in 11. Only 10 of the lower ones were converged saddles that lead to the products, and those were at most 0.5 eV lower.", "As a test of the program alone, VASP made r²SCAN+rVV10 single points on the same structures for 1099 steps of smaller fragments without spin. Its barriers differed from our DFT code's by a mean 0.004 eV (0.6% of their mean size), and by at most 0.03."], "outcome": "The top is a saddle that was converged on DFT's forces, with a negative curvature along its mode. DFT relaxations from its two sides gave the structures before and after it. Those could stop at 0.05 eV/Å, so either may be a shelf and no true minimum.", "top_above_the_reactants_eV": {"rev-vdW-DF2": 1.36, "r²SCAN+rVV10": 1.46, "optB88-vdW": 1.36, "RPBE": 1.34, "range": "0.12 eV, 9% of their mean size (0.10 eV without RPBE)"}, "reaction_energy_eV": {"rev-vdW-DF2": 0.68, "r²SCAN+rVV10": 0.81, "optB88-vdW": 0.77, "RPBE": 0.94, "range": "0.26 eV, 32% of their mean size (0.13 eV without RPBE)", "signs": "agree"}, "rates": {"about": "By transition-state theory, at kT/h over the highest in free energy of the top and the two sides, with no tunnelling, diffusion or count of equivalent paths. Where two fragments meet, a constant is per site, and is to be multiplied by both coverages. The adsorbate's atoms vibrate harmonically on a rigid slab, with imaginary modes and those under 50 cm⁻¹ raised to that, which understates the entropy of what is loosely bound.", "°C": [200, 300, 400], "forward": {"rev-vdW-DF2_zero_point_change_to_the_top_eV": -0.07, "rev-vdW-DF2_prefactor_over_the_top_at_300_°C_per_s": "7.0e+12", "log10_rate_constant_per_s": {"rev-vdW-DF2": [-0.9, 1.5, 3.2], "r²SCAN+rVV10": [-2.0, 0.7, 2.5], "optB88-vdW": [-0.9, 1.6, 3.3], "RPBE": [-0.7, 1.7, 3.4], "range": [1.3, 1.0, 0.9], "range_without_RPBE": [1.1, 0.9, 0.8]}}, "backward": {"rev-vdW-DF2_zero_point_change_to_the_top_eV": -0.04, "rev-vdW-DF2_prefactor_over_the_top_at_300_°C_per_s": "2.0e+13", "log10_rate_constant_per_s": {"rev-vdW-DF2": [6.4, 7.6, 8.5], "r²SCAN+rVV10": [6.7, 7.9, 8.7], "optB88-vdW": [7.4, 8.5, 9.2], "RPBE": [9.3, 10.1, 10.6], "range": [2.9, 2.5, 2.1], "range_without_RPBE": [1.0, 0.9, 0.7]}}}, "in_rev-vdW-DF2": {"apart": {"SiCl2CH3*": "Si to 1 Ti; Cl to 1 Ti (×2)", "CH3*": "C to 1 Si and 2 Ti; H to 1 Ti", "SiCl2*": "Cl to 1 Ti (×2); Si to 1 Si and 3 Ti"}, "along_the_path": {"before": {"eV_against_the_top_on_the_structures_mesh": -0.98, "parting_C1–Si5_Å": 1.89, "bonded": "Si to 1 Ti; Cl to 1 Ti"}, "top": {"eV_against_the_top_on_the_structures_mesh": 0.0, "parting_C1–Si5_Å": 3.02, "bonded": "C to 1 Ti; Si to 2 Ti; Cl to 1 Ti"}, "after": {"eV_against_the_top_on_the_structures_mesh": -0.15, "parting_C1–Si5_Å": 4.2, "bonded": "C to 1 Ti; Si to 1 Si and 2 Ti; Cl to 1 Ti"}}, "at_the_top": {"bonds_to_the_slab_Å": {"C1–Ti(s)": [2.15], "Si5–Ti(s)": [2.4, 3.16], "Cl6–Ti(s)": [2.59]}, "own_bonds_Å": {"C1–H2": 1.12, "C1–H3": 1.1, "C1–H4": 1.1, "Si5–Cl6": 2.21, "Si5–Cl7": 2.09}, "bader_charge_e": -0.83, "bader_charges_e": {"C1": -0.46, "H2": -0.02, "H3": 0.01, "H4": 0.01, "Si5": 1.07, "Cl6": -0.72, "Cl7": -0.72}, "work_function_eV": {"clean": 4.59, "with_it": 4.88}, "d_band_centre_of_the_bonded_atoms_when_clean_eV": 1.03, "largest_move_of_a_slab_atom_Å": 0.34, "wavenumbers_cm-1": "90i 59 63 100 120 134 164 175 215 224 341 363 458 511 526 1103 1317 1384 2745 2984 3040", "structure_Å": "C1 0.00 0.00 2.05; H2 -0.04 -1.12 1.93; H3 -0.89 0.27 2.63; H4 0.90 0.23 2.63; Si5 0.20 2.96 1.48; Cl6 -1.85 3.41 2.19; Cl7 1.19 3.14 3.31; Ti(s) 0.16 -0.13 -0.09; Ti(s) 0.78 2.96 -0.84; Ti(s) -2.11 4.23 -0.26"}}, "run_times": ["a search for a fragment's poses with the learned potential PET-MAD (71 atoms): 278 s on 16 vCPUs (Intel Xeon).", "a search for a step's saddles with the learned potential PET-MAD (71 atoms): 919 s on 16 vCPUs (Intel Xeon).", "rev-vdW-DF2 search for a saddle and its ends in our DFT code, with the learned potential PET-MAD choosing the steps, 2 runs (71 atoms): 508 to 1,413 s each on 16 vCPUs (Intel Xeon).", "rev-vdW-DF2 relaxation of a slab in our DFT code (64 atoms): 52 s on 16 vCPUs (Intel Xeon).", "rev-vdW-DF2 single point on a slab in our DFT code, with a search for lower electronic states, 3 runs (64 to 71 atoms): 60 to 313 s each on 16 vCPUs (AMD EPYC, Intel Xeon).", "r²SCAN+rVV10 single point on a slab in our DFT code, with a search for lower electronic states, 2 runs (64 to 71 atoms): 79 to 346 s each on 16 vCPUs (AMD EPYC, Intel Xeon).", "optB88-vdW single point on a slab in our DFT code, with a search for lower electronic states, 2 runs (64 to 71 atoms): 72 to 81 s each on 16 vCPUs (Intel Xeon).", "RPBE single point on a slab in our DFT code, with a search for lower electronic states, 2 runs (64 to 71 atoms): 32 to 47 s each on 16 vCPUs (Intel Xeon).", "searches for saddles and their ends with a learned potential, and not DFT (71 atoms): 30 s on one shared H100.", "rev-vdW-DF2 force constants of an adsorbate by finite differences in our DFT code, 2 runs (71 atoms): 403 to 699 s each on 16 vCPUs (AMD EPYC, Intel Xeon)."]}